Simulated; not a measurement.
{"series": "Co(tmeda)Cl2* → Co(tmeda)Cl* + Cl* (tmeda is tetramethylethylenediamine, C6H16N2) on CoSi(100)", "what_changes": "the layer that covers the face", "about": "These values are gathered from the members' own records, and the series may have further members that aren't given here. A pair of members is compared in the methods that have both. The methods disagree on it if two put it in opposite orders, each by more than any stated margin, and it's otherwise too close to tell if one is within that margin. Signs are counted likewise. A percentage is null where the mean size is within the margin. Agreement between methods doesn't show that they're right.", "quantities": [{"quantity": "the top above the free molecule, in eV", "methods_and_checks": ["Plane-wave PAW DFT. rev-vdW-DF2 made the structures and vibrations, from starts that learned potentials proposed, and r²SCAN+rVV10, optB88-vdW and RPBE are single points on those structures. optB88-vdW is close kin to rev-vdW-DF2, so their agreement shows little. RPBE has no dispersion, so it binds large fragments too weakly, to the slab and to each other. A star marks what is adsorbed. Energies are electronic, with no zero-point energy unless they say so. PET-MAD ran with D3 dispersion. A covered cell keeps its whole layer, and no barrier to getting through that is counted. Against 15 barriers of small molecules on Ru, Rh, Ir and NiAl, derived from measurements (three are those of functionals that match molecular beams, one of them RPBE), the mean absolute error was 0.41 eV (46% of the mean size) in rev-vdW-DF2, 0.50 (55%) in r²SCAN+rVV10, 0.35 (39%) in optB88-vdW and 0.16 (18%) in RPBE. On average rev-vdW-DF2 put the 7 from the gas 0.56 eV (77%) too low, the 5 splittings on the surface 0.29 eV (31%) too low and the 3 recombinations 0.28 eV (22%) too high. In rev-vdW-DF2, 29 differences between them of over 0.2 eV (0.87 on average) were 58% off, and 86% had the right sign. So rev-vdW-DF2 missed our pass mark (0.2 eV and 25%, with differences under 50% off and 85% right in sign). RPBE met it. Trends between faces are barely tested. No measured case had a halogen, a precursor or a large ligand, or was on Mo or a silicide. That check is of clean faces. Among spectators only two values were checked, water's binding among O on Ru and CO's barrier to burning among O on Rh (with 0.44 of a layer, against the measured 0.5), and the mean absolute error was 0.18 eV (20% of the mean size) in rev-vdW-DF2, 0.33 (37%) in r²SCAN+rVV10, 0.18 (21%) in optB88-vdW and 0.27 (30%) in RPBE. These are too few for a pass."], "members": [{"member": "none", "rev-vdW-DF2": -3.58, "optB88-vdW": -3.52, "RPBE": -1.01, "r²SCAN+rVV10": -3.0}, {"member": "N(CH3)2*, 4 in the cell, or 2.6 a nm²", "note": "In DFT a rough band between a minimum of the reactants and one of the products showed no saddle above both, so the top is the highest minimum on it. Its own record lists doubts.", "rev-vdW-DF2": -2.03, "optB88-vdW": -2.14, "RPBE": 0.67}, {"member": "I*, 6 in the cell, or 3.8 a nm²", "note": "Its own record lists doubts.", "rev-vdW-DF2": -2.17, "optB88-vdW": -2.28, "RPBE": 0.55}, {"member": "CH3*, 8 in the cell, or 5.1 a nm²", "note": "Its own record lists doubts.", "rev-vdW-DF2": -1.03, "optB88-vdW": -1.37, "RPBE": 1.54}, {"member": "Cl*, 10 in the cell, or 6.4 a nm²", "note": "Its own record lists doubts. ", "rev-vdW-DF2": -0.56, "optB88-vdW": -0.72, "RPBE": 2.78}, {"member": "H*, 16 in the cell, or 10.2 a nm²", "note": "Its own record lists doubts.", "rev-vdW-DF2": -1.37, "optB88-vdW": -1.33, "RPBE": 0.79}, {"member": "Si*, 22 in the cell, or 14.1 a nm²", "note": "Its own record lists doubts.", "rev-vdW-DF2": -2.16, "r²SCAN+rVV10": -1.38, "optB88-vdW": -2.23, "RPBE": -0.14}, {"member": "Si*, 26 in the cell, or 16.6 a nm²", "note": "Its own record lists doubts. ", "r²SCAN+rVV10": -1.94, "optB88-vdW": -2.97, "RPBE": -0.84}, {"member": "Co*, 32 in the cell, or 20.5 a nm²", "note": "On the lowest proposed path DFT found no saddle, and its start relaxed straight to the products. Its own record lists doubts.", "optB88-vdW": -3.53, "RPBE": -0.96}]}]}